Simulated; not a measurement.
{"series": "The 180° wall on (100), in PbTiO₃, a bulk crystal with a and b held at SrTiO₃'s measured lattice constant (doi:10.1007/s002690000103) and c relaxed, as in an epitaxial film, with a defect at (0.5, 0.5, 0.5) of the non-polar parent's cell, in a supercell of 180 sites", "what_changes": "the defect", "about": "These values are gathered from the members' own records, and the series may have further members that aren't given here. A pair of members is compared in the methods that have both. The methods disagree on it if two put it in opposite orders, each by more than any stated margin, and it's otherwise too close to tell if one is within that margin. Signs are counted likewise. A percentage is null where the mean size is within the margin. Agreement between methods doesn't show that they're right.", "quantities": [{"quantity": "the defect's binding energy to the wall, in eV", "methods_and_checks": ["Plane-wave PAW DFT at 0 K in the DFT code. The structures are r²SCAN+rVV10's, and the other methods are single points on those. No measured binding energy was found. In cells of 1.5 to 2.25 times the area, those of 54 cases in wurtzites changed on average by 7% of their mean size (one more took another form), three in PbTiO₃ by 27% and nine in HfO₂ by 23%."], "members": [{"member": "Al in place of Ti, with a charge of −1", "r²SCAN+rVV10": 0.12, "r²SCAN": 0.121, "PBEsol": 0.119, "LDA": 0.122, "HSE06": 0.135}, {"member": "Fe in place of Ti, with a charge of −1", "r²SCAN+rVV10": 0.06, "r²SCAN": 0.062, "PBEsol": 0.046, "LDA": 0.053, "HSE06": 0.076}, {"member": "Hf in place of Ti, neutral", "r²SCAN+rVV10": 0.08, "r²SCAN": 0.082, "PBEsol": 0.07, "LDA": 0.082, "HSE06": 0.104}, {"member": "Mg in place of Ti, with a charge of −2", "r²SCAN+rVV10": 0.182, "r²SCAN": 0.187, "PBEsol": 0.166, "LDA": 0.188, "HSE06": 0.205}, {"member": "Mn in place of Ti, neutral", "r²SCAN+rVV10": 0.097, "r²SCAN": 0.097, "PBEsol": 0.098, "LDA": 0.104, "HSE06": 0.111}, {"member": "Nb in place of Ti, with a charge of +1", "r²SCAN+rVV10": 0.028, "r²SCAN": 0.028, "PBEsol": 0.026, "LDA": 0.027, "HSE06": 0.032}, {"member": "Sc in place of Ti, with a charge of −1", "r²SCAN+rVV10": 0.104, "r²SCAN": 0.107, "PBEsol": 0.09, "LDA": 0.109, "HSE06": 0.127}, {"member": "Sn in place of Ti, neutral", "r²SCAN+rVV10": 0.112, "r²SCAN": 0.115, "PBEsol": 0.095, "LDA": 0.107, "HSE06": 0.133}, {"member": "Ta in place of Ti, with a charge of +1", "r²SCAN+rVV10": 0.044, "r²SCAN": 0.043, "PBEsol": 0.04, "LDA": 0.037, "HSE06": 0.05}, {"member": "W in place of Ti, with a charge of +2", "r²SCAN+rVV10": 0.039, "r²SCAN": 0.04, "PBEsol": 0.035, "LDA": 0.043, "HSE06": 0.048}, {"member": "Zr in place of Ti, neutral", "r²SCAN+rVV10": 0.075, "r²SCAN": 0.077, "PBEsol": 0.067, "LDA": 0.083, "HSE06": 0.096}], "agreement": {"margin": 0.02, "all methods": {"on_each_member's_sign": {"agree": 11, "disagree": 0}, "on_each_pair's_order": {"agree": 37, "disagree": 0, "too_close_to_tell": 18}}, "r²SCAN against r²SCAN+rVV10": {"on_each_member's_sign": {"agree": 11, "disagree": 0}, "on_each_pair's_order": {"agree": 41, "disagree": 0, "too_close_to_tell": 14}, "mean_difference": 0.00164, "mean_absolute_difference_as_percent_of_the_mean_size": 2.1, "mean_absolute_difference_in_changes_between_members_as_percent_of_their_mean_size": 3.8}, "PBEsol against r²SCAN+rVV10": {"on_each_member's_sign": {"agree": 11, "disagree": 0}, "on_each_pair's_order": {"agree": 39, "disagree": 0, "too_close_to_tell": 16}, "mean_difference": -0.00809, "mean_absolute_difference_as_percent_of_the_mean_size": 9.7, "mean_absolute_difference_in_changes_between_members_as_percent_of_their_mean_size": 15.1}, "LDA against r²SCAN+rVV10": {"on_each_member's_sign": {"agree": 11, "disagree": 0}, "on_each_pair's_order": {"agree": 40, "disagree": 0, "too_close_to_tell": 15}, "mean_difference": 0.00127, "mean_absolute_difference_as_percent_of_the_mean_size": 5.7, "mean_absolute_difference_in_changes_between_members_as_percent_of_their_mean_size": 12.6}, "HSE06 against r²SCAN+rVV10": {"on_each_member's_sign": {"agree": 11, "disagree": 0}, "on_each_pair's_order": {"agree": 41, "disagree": 0, "too_close_to_tell": 14}, "mean_difference": 0.016, "mean_absolute_difference_as_percent_of_the_mean_size": 18.7, "mean_absolute_difference_in_changes_between_members_as_percent_of_their_mean_size": 16.3}}}, {"quantity": "the barrier of the step through the defect, as the mean of its two directions, less the clean wall's, in eV", "methods_and_checks": ["Plane-wave PAW DFT at 0 K in the DFT code. The structures are r²SCAN+rVV10's, and the other methods are single points on those. These barriers are for a periodic cell, and none has been checked against a measurement. In AlN eight defects' effects on one changed by 100% of their mean size, on average, in a cell of twice the area. The wall was held flat, so that all the rows of atoms in one plane reverse together. A wall that moves row by row meets lower barriers."], "members": [{"member": "Al in place of Ti, with a charge of −1", "r²SCAN+rVV10": -0.105, "r²SCAN": -0.106, "PBEsol": -0.118, "LDA": -0.112, "HSE06": -0.114}, {"member": "Fe in place of Ti, with a charge of −1", "r²SCAN+rVV10": -0.102, "r²SCAN": -0.104, "PBEsol": -0.081, "LDA": -0.07, "HSE06": -0.134}, {"member": "Hf in place of Ti, neutral", "r²SCAN+rVV10": -0.104, "r²SCAN": -0.108, "PBEsol": -0.099, "LDA": -0.104, "HSE06": -0.132}, {"member": "Mg in place of Ti, with a charge of −2", "r²SCAN+rVV10": -0.153, "r²SCAN": -0.158, "PBEsol": -0.149, "LDA": -0.155, "HSE06": -0.19}, {"member": "Mn in place of Ti, neutral", "r²SCAN+rVV10": 0.037, "r²SCAN": 0.037, "PBEsol": 0.043, "LDA": 0.052, "HSE06": 0.061}, {"member": "Nb in place of Ti, with a charge of +1", "r²SCAN+rVV10": -0.002, "r²SCAN": -0.001, "PBEsol": -0.009, "LDA": -0.013, "HSE06": 0.008}, {"member": "Sc in place of Ti, with a charge of −1", "r²SCAN+rVV10": -0.128, "r²SCAN": -0.133, "PBEsol": -0.124, "LDA": -0.128, "HSE06": -0.167}, {"member": "Sn in place of Ti, neutral", "r²SCAN+rVV10": -0.136, "r²SCAN": -0.139, "PBEsol": -0.131, "LDA": -0.137, "HSE06": -0.153}, {"member": "Ta in place of Ti, with a charge of +1", "r²SCAN+rVV10": -0.044, "r²SCAN": -0.044, "PBEsol": -0.048, "LDA": -0.052, "HSE06": -0.047}, {"member": "W in place of Ti, with a charge of +2", "r²SCAN+rVV10": 0.076, "r²SCAN": 0.077, "PBEsol": 0.061, "LDA": 0.06, "HSE06": 0.1}, {"member": "Zr in place of Ti, neutral", "r²SCAN+rVV10": -0.089, "r²SCAN": -0.093, "PBEsol": -0.085, "LDA": -0.091, "HSE06": -0.122}], "agreement": {"margin": 0.02, "all methods": {"on_each_member's_sign": {"agree": 10, "disagree": 0, "too_close_to_tell": 1}, "on_each_pair's_order": {"agree": 42, "disagree": 0, "too_close_to_tell": 13}}, "r²SCAN against r²SCAN+rVV10": {"on_each_member's_sign": {"agree": 10, "disagree": 0, "too_close_to_tell": 1}, "on_each_pair's_order": {"agree": 47, "disagree": 0, "too_close_to_tell": 8}, "mean_difference": -0.002, "mean_absolute_difference_as_percent_of_the_mean_size": 2.7, "mean_absolute_difference_in_changes_between_members_as_percent_of_their_mean_size": 3.2}, "PBEsol against r²SCAN+rVV10": {"on_each_member's_sign": {"agree": 10, "disagree": 0, "too_close_to_tell": 1}, "on_each_pair's_order": {"agree": 44, "disagree": 0, "too_close_to_tell": 11}, "mean_difference": 0.000909, "mean_absolute_difference_as_percent_of_the_mean_size": 9.0, "mean_absolute_difference_in_changes_between_members_as_percent_of_their_mean_size": 13.2}, "LDA against r²SCAN+rVV10": {"on_each_member's_sign": {"agree": 10, "disagree": 0, "too_close_to_tell": 1}, "on_each_pair's_order": {"agree": 44, "disagree": 0, "too_close_to_tell": 11}, "mean_difference": 0.0, "mean_absolute_difference_as_percent_of_the_mean_size": 9.6, "mean_absolute_difference_in_changes_between_members_as_percent_of_their_mean_size": 16.3}, "HSE06 against r²SCAN+rVV10": {"on_each_member's_sign": {"agree": 10, "disagree": 0, "too_close_to_tell": 1}, "on_each_pair's_order": {"agree": 46, "disagree": 0, "too_close_to_tell": 9}, "mean_difference": -0.0127, "mean_absolute_difference_as_percent_of_the_mean_size": 26.2, "mean_absolute_difference_in_changes_between_members_as_percent_of_their_mean_size": 32.5}}}, {"quantity": "the highest climb to pass the defect, in the harder direction, less the clean wall's barrier, in eV", "methods_and_checks": ["Plane-wave PAW DFT at 0 K in the DFT code. The structures are r²SCAN+rVV10's, and the other methods are single points on those. These barriers are for a periodic cell, and none has been checked against a measurement. In AlN eight defects' effects on one changed by 100% of their mean size, on average, in a cell of twice the area. The wall was held flat, so that all the rows of atoms in one plane reverse together. A wall that moves row by row meets lower barriers."], "members": [{"member": "Al in place of Ti, with a charge of −1", "r²SCAN+rVV10": 0.12, "r²SCAN": 0.122, "PBEsol": 0.119, "LDA": 0.123, "HSE06": 0.137}, {"member": "Fe in place of Ti, with a charge of −1", "r²SCAN+rVV10": 0.061, "r²SCAN": 0.062, "PBEsol": 0.046, "LDA": 0.055, "HSE06": 0.077}, {"member": "Hf in place of Ti, neutral", "r²SCAN+rVV10": 0.08, "r²SCAN": 0.083, "PBEsol": 0.071, "LDA": 0.084, "HSE06": 0.105}, {"member": "Mg in place of Ti, with a charge of −2", "r²SCAN+rVV10": 0.183, "r²SCAN": 0.187, "PBEsol": 0.166, "LDA": 0.191, "HSE06": 0.207}, {"member": "Mn in place of Ti, neutral", "r²SCAN+rVV10": 0.097, "r²SCAN": 0.098, "PBEsol": 0.098, "LDA": 0.106, "HSE06": 0.112}, {"member": "Nb in place of Ti, with a charge of +1", "r²SCAN+rVV10": 0.029, "r²SCAN": 0.029, "PBEsol": 0.027, "LDA": 0.029, "HSE06": 0.033}, {"member": "Sc in place of Ti, with a charge of −1", "r²SCAN+rVV10": 0.105, "r²SCAN": 0.108, "PBEsol": 0.091, "LDA": 0.109, "HSE06": 0.128}, {"member": "Sn in place of Ti, neutral", "r²SCAN+rVV10": 0.113, "r²SCAN": 0.116, "PBEsol": 0.095, "LDA": 0.11, "HSE06": 0.134}, {"member": "Ta in place of Ti, with a charge of +1", "r²SCAN+rVV10": 0.044, "r²SCAN": 0.044, "PBEsol": 0.04, "LDA": 0.038, "HSE06": 0.052}, {"member": "W in place of Ti, with a charge of +2", "r²SCAN+rVV10": 0.078, "r²SCAN": 0.08, "PBEsol": 0.062, "LDA": 0.069, "HSE06": 0.108}, {"member": "Zr in place of Ti, neutral", "r²SCAN+rVV10": 0.076, "r²SCAN": 0.078, "PBEsol": 0.067, "LDA": 0.085, "HSE06": 0.097}], "agreement": {"margin": 0.02, "all methods": {"on_each_member's_sign": {"agree": 11, "disagree": 0}, "on_each_pair's_order": {"agree": 35, "disagree": 0, "too_close_to_tell": 20}}, "r²SCAN against r²SCAN+rVV10": {"on_each_member's_sign": {"agree": 11, "disagree": 0}, "on_each_pair's_order": {"agree": 39, "disagree": 0, "too_close_to_tell": 16}, "mean_difference": 0.00191, "mean_absolute_difference_as_percent_of_the_mean_size": 2.1, "mean_absolute_difference_in_changes_between_members_as_percent_of_their_mean_size": 3.2}, "PBEsol against r²SCAN+rVV10": {"on_each_member's_sign": {"agree": 11, "disagree": 0}, "on_each_pair's_order": {"agree": 38, "disagree": 0, "too_close_to_tell": 17}, "mean_difference": -0.00945, "mean_absolute_difference_as_percent_of_the_mean_size": 10.8, "mean_absolute_difference_in_changes_between_members_as_percent_of_their_mean_size": 17.4}, "LDA against r²SCAN+rVV10": {"on_each_member's_sign": {"agree": 11, "disagree": 0}, "on_each_pair's_order": {"agree": 39, "disagree": 0, "too_close_to_tell": 16}, "mean_difference": 0.00118, "mean_absolute_difference_as_percent_of_the_mean_size": 6.2, "mean_absolute_difference_in_changes_between_members_as_percent_of_their_mean_size": 16.1}, "HSE06 against r²SCAN+rVV10": {"on_each_member's_sign": {"agree": 11, "disagree": 0}, "on_each_pair's_order": {"agree": 38, "disagree": 0, "too_close_to_tell": 17}, "mean_difference": 0.0185, "mean_absolute_difference_as_percent_of_the_mean_size": 20.7, "mean_absolute_difference_in_changes_between_members_as_percent_of_their_mean_size": 18.6}}}]}